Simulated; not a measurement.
{"formula": "Ta3Cr8Si8", "space_group": "Pnma", "property": "electric field gradients and quadrupole couplings", "method": {"name": "r²SCAN", "program": "dft", "known_error": "In our tests on 74 crystals, none a known magnet or with a U, 83 quadrupole couplings lay typically 10% from the measured ones, but small ones can be far off, and in four salts with nearly degenerate d orbitals Fe's Mössbauer splittings were mostly 1.6 to 3 times too large."}, "notes": ["The gradients are for atoms at rest. Vzz is the tensor's principal value of largest size. A coupling is the size of eQVzz/h, for the isotope's tabulated quadrupole moment Q (Stone, IAEA, INDC(NDS)-0833, 2021). A site's number counts its element's sites in the structure's order.", "Spin–orbit coupling is left out, which can move the gradients at and beside Ta. In our tests it moved some heavy elements' by next to nothing, and Bi's in Bi₂Se₃ by over half.", "The remaining notes are on the crystal's structure and ground state.", "r²SCAN can give a metal moments that are too large, or that the real one lacks, and can choose the wrong order."], "caution": "Some of these results are doubtful; see the notes after them.", "values": {"sites": {"Ta1": {"Vzz_1e21_V_per_m2": 8.53, "asymmetry": 0.84, "isotope": "181Ta", "quadrupole_coupling_size_MHz": 654, "highest_NQR_line_MHz": 130}, "Ta2": {"Vzz_1e21_V_per_m2": 11.5, "asymmetry": 0.7, "isotope": "181Ta", "quadrupole_coupling_size_MHz": 878, "highest_NQR_line_MHz": 178}, "Ta3": {"Vzz_1e21_V_per_m2": 5.65, "asymmetry": 0.65, "isotope": "181Ta", "quadrupole_coupling_size_MHz": 433, "highest_NQR_line_MHz": 88.6}, "Cr1": {"Vzz_1e21_V_per_m2": -1.34, "asymmetry": 0.3, "Vzz_axis": "towards a neighbouring Si", "isotope": "53Cr", "quadrupole_coupling_size_MHz": 4.84, "highest_NQR_line_MHz": 2.46}, "Cr2": {"Vzz_1e21_V_per_m2": -2.73, "asymmetry": 0.33, "Vzz_axis": "at 32° to its shortest bond (to Si)", "isotope": "53Cr", "quadrupole_coupling_size_MHz": 9.9, "highest_NQR_line_MHz": 5.04}, "Cr3": {"Vzz_1e21_V_per_m2": -2.19, "asymmetry": 0.45, "Vzz_axis": "at 38° to its shortest bond (to Si)", "isotope": "53Cr", "quadrupole_coupling_size_MHz": 7.95, "highest_NQR_line_MHz": 4.11}, "Cr4": {"Vzz_1e21_V_per_m2": -1.48, "asymmetry": 0.7, "Vzz_axis": "at 22° to its shortest bond (to Si)", "isotope": "53Cr", "quadrupole_coupling_size_MHz": 5.35, "highest_NQR_line_MHz": 2.89}, "Cr5": {"Vzz_1e21_V_per_m2": -1.36, "asymmetry": 0.49, "Vzz_axis": "towards a neighbouring Cr", "isotope": "53Cr", "quadrupole_coupling_size_MHz": 4.93, "highest_NQR_line_MHz": 2.56}, "Cr6": {"Vzz_1e21_V_per_m2": -1.88, "asymmetry": 0.68, "isotope": "53Cr", "quadrupole_coupling_size_MHz": 6.81, "highest_NQR_line_MHz": 3.65}, "Si1": {"Vzz_1e21_V_per_m2": 2.15, "asymmetry": 0.45}, "Si2": {"Vzz_1e21_V_per_m2": -3.98, "asymmetry": 0.08}, "Si3": {"Vzz_1e21_V_per_m2": 2.67, "asymmetry": 0.91}, "Si4": {"Vzz_1e21_V_per_m2": -3.96, "asymmetry": 0.07}, "Si5": {"Vzz_1e21_V_per_m2": 3.44, "asymmetry": 0.51}, "Si6": {"Vzz_1e21_V_per_m2": 2.71, "asymmetry": 0.51}, "Si7": {"Vzz_1e21_V_per_m2": 2.93, "asymmetry": 0.94}}}, "structure": {"cell": {"a": 13.143, "b": 4.837, "c": 15.761}, "sites": [["Ta", "4c", 0.0663, 0.25, 0.1957], ["Ta", "4c", 0.2486, 0.25, 0.4717], ["Ta", "4c", 0.3653, 0.25, 0.042], ["Cr", "4c", 0.1214, 0.25, 0.9941], ["Cr", "4c", 0.1365, 0.25, 0.6563], ["Cr", "4c", 0.3141, 0.25, 0.7474], ["Cr", "4c", 0.4553, 0.25, 0.5943], ["Cr", "8d", 0.0592, 0.0041, 0.377], ["Cr", "8d", 0.1351, 0.0068, 0.8265], ["Si", "4c", 0.0503, 0.25, 0.517], ["Si", "4c", 0.2084, 0.25, 0.307], ["Si", "4c", 0.2743, 0.25, 0.8959], ["Si", "4c", 0.4116, 0.25, 0.1992], ["Si", "4c", 0.4499, 0.25, 0.4402], ["Si", "4c", 0.4986, 0.25, 0.7473], ["Si", "8d", 0.2132, 0.4997, 0.1164]], "relaxed_in": "r²SCAN", "starting_structure": "a calculated one from the Materials Project"}, "ground_state": {"method": "r²SCAN", "program": "dft", "energy_above_hull_meV_per_atom": 0, "magnetic_order": "antiferromagnetic"}, "notes_on_the_results": {"notes": ["By Löwdin's projections, Cr2's d orbitals hold 5.34 electrons, and dxy + dx²−y² − (dxz + dyz)/2 − dz² is −0.10, with z along the axis of Vzz; Cr3's d orbitals hold 5.32 electrons, and dxy + dx²−y² − (dxz + dyz)/2 − dz² is −0.08, with z along the axis of Vzz; Cr6's d orbitals hold 5.30 electrons, and dxy + dx²−y² − (dxz + dyz)/2 − dz² is +0.08, with z along the axis of Vzz. These counts move charge from anions to cations, so they compare only between sites with like neighbours, and to about 0.03 electron. A positive imbalance makes Vzz more positive, but uneven p orbitals, which aren't counted, often outweigh it.", "At Ta1, Ta2, Ta3, Si1, Si2, Si3, Si4, Si5, Si6 and Si7, a coarser mesh of k-points may change the gradient by up to a quarter, or by 0.04 × 10²¹ V/m² where it is small.", "The gradients are those of the magnetic state, whose order, uneven filling of the orbitals or slight distortion can give a site a gradient or an asymmetry that the structure's symmetry forbids. Where it makes a site's atoms differ, the largest is given. Vzz runs from −1.36 to −1.25 at Cr5, from ±1.75 to 1.88 at Cr6 and from −2.78 to +2.93 at Si7. An NQR line leaves out the hyperfine field of that order, which would split it.", "Where the asymmetry is near 1, Vzz's sign and axis say little.", "The remaining notes are on the crystal's structure and ground state.", "In its magnetic order, a distortion shifts atoms by up to 0.02 Å, which is averaged out in the structure that is given."]}, "run_times": {"this_property": ["r²SCAN single point with electric field gradients, 2 runs (76 atoms, spin-polarised): 26 min (56 k-points) and 1.7 h (108 k-points) on 16 vCPUs (AMD EPYC).", "r²SCAN single point (76 atoms, 108 k-points, spin-polarised): 1.8 h on 16 vCPUs (AMD EPYC).", "Together these used 63 vCPU-hours."]}}